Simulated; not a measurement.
{"formula": "MnCoP2", "space_group": "Pmc2_1", "property": "orbital make-up of the electronic states", "method": {"name": "r²SCAN, with Löwdin's projections of the states", "program": "our DFT code", "known_error": "In our tests on 61 crystals, our DFT code and VASP agreed within 0.05 eV on a centre and 1 point on a share nine times in ten, but another choice of orbitals often changes a share by 10 to 60% of itself, and typically moves a centre by 0.1 eV, or by 0.3 for an early metal's d and 0.7 for a metal's p."}, "notes": ["Our DFT code projects the states on free atoms' orbitals, made orthogonal by Löwdin's method, and our own script averages over energy, so counts and shares are approximate.", "A shell's centre is the mean energy of the middle 80% of its filled states, over all its element's atoms, and its marks are the means around their 10% and 90% points. Its count includes its share of the bonds, so a formally empty shell has one too.", "Energies are from the Fermi level, and states are counted down to −12 eV, or −17 for P 3p. A shell may have gaps between its marks, so its centre is a mean and needn't be a level. Weight in a distant band can pull a mark far out, and the centre too.", "Densities of states are of both spins, and are converged to about 5%, except beside narrow peaks and in dips. Those at the Fermi level are averaged over about 0.1 eV, so beside a steep edge they take in its tail.", "The rest of the states lies in shells that aren't named, such as most elements' outer s, or in no orbital, as between the atoms. Most metals' empty p shells aren't projected on, so their neighbours' counts and shares take in part of that weight.", "The remaining notes are on the crystal's structure and ground state.", "r²SCAN puts the magnetic metals Cr, Fe and Co too low in energy beside many of their compounds, so one that has been made can seem unstable, most of all where that element is among its competing phases.", "r²SCAN can give a metal moments that are too large, or that the real one lacks, and can choose the wrong order."], "values": {"filled_shells": {"Mn 3d": {"electrons_per_atom": 6.0, "centre_eV": -2.74, "lower_mark_eV": -5.6, "upper_mark_eV": -0.9}, "Co 3d": {"electrons_per_atom": 8.0, "centre_eV": -2.61, "lower_mark_eV": -5.2, "upper_mark_eV": -1.0}, "P 3p": {"electrons_per_atom": 3.6, "centre_eV": -5.22, "lower_mark_eV": -8.6, "upper_mark_eV": -2.5}}, "states_at_the_fermi_level_per_eV_per_atom": 0.41, "mean_states_per_eV_per_atom_in_ranges_from_the_fermi_level": {"−1.5 to 0 eV": 0.64, "−0.3 to 0 eV": 0.36, "0 to 0.3 eV": 0.51, "0 to 1.5 eV": 0.58}, "shares_at_the_fermi_level_percent": {"Mn 3d": 44, "Co 3d": 36, "P 3p": 13, "the rest": 7}, "states_at_the_fermi_level_per_eV_per_atom_of_its_element": {"Mn 3d": 0.72, "Co 3d": 0.59, "P 3p": 0.11}}, "structure": {"cell": {"a": 3.254, "b": 5.669, "c": 5.066}, "sites": [["Mn", "2a", 0, 0.0454, 0], ["Co", "2b", 0.5, 0.4482, 0.0018], ["P", "2a", 0, 0.3335, 0.3098], ["P", "2b", 0.5, 0.1804, 0.6899]], "relaxed_in": "r²SCAN", "starting_structure": "a calculated one from the Materials Project"}, "ground_state": {"method": "r²SCAN", "program": "our DFT code", "energy_above_hull_meV_per_atom": 55, "magnetic_order": "antiferromagnetic"}, "notes_on_the_results": {"notes": ["Within 1.5 eV of the Fermi level the density of states, per eV and atom and averaged over about 0.1 eV, is highest (1.42) at −1.45 eV. It stays above half of that from −2.43 to −1.02 eV, which reaches beyond those 1.5 eV. Within 1.5 eV of the Fermi level it is lowest (0.31) at −0.30 eV."]}, "run_times": {"this_property": ["Our DFT code, r²SCAN single point with density of states (16 atoms, 231 k-points, 1,560-point k-mesh for the density of states, spin-polarised): 76 s on 16 vCPUs (AMD EPYC)."]}}